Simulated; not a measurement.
{"formula": "ScVO4", "space_group": "P2/c", "property": "lattice thermal conductivity", "of": {"temperature_K": 600}, "method": {"name": "the phonons' Boltzmann equation with three-phonon, four-phonon and isotope scattering, and wave-like tunnelling between branches, on forces from r²SCAN", "program": "The DFT code, phono3py 4.13 and FourPhonon 1.3, with our own scripts for the force constants", "known_error": "In our tests near 300 K, some in PBEsol, crystals that were too anharmonic for this method or had imaginary modes came out at 0.3 to 4 times the measured value."}, "notes": ["The crystal is taken as perfectly ordered, and any mixing of its elements on one kind of site, as in a solid solution, would usually lower the conductivity, and greatly if their masses differ widely.", "An element's sites are numbered in the order in which the structure lists them.", "Wavevectors q are in the reciprocal axes of the conventional cell.", "The remaining notes are on the crystal's structure and ground state.", "In our tests on thirteen oxides of pentavalent V, the gap in r²SCAN was from 13% narrower than the measured one to 30% wider, and more often wider."], "caution": "Some of these results are doubtful; see the notes after them.", "values": {"conductivity_W_per_m_K": null}, "structure": {"cell": {"a": 4.75, "b": 5.249, "c": 4.947, "beta": 96.97}, "sites": [["Sc", "2e", 0, 0.2473, 0.25], ["V", "2f", 0.5, 0.6972, 0.25], ["O", "4g", 0.2512, 0.0971, 0.5981], ["O", "4g", 0.2653, 0.4215, -0.0023]], "relaxed_in": "r²SCAN", "starting_structure": "a calculated one from the Open Quantum Materials Database"}, "ground_state": {"method": "r²SCAN", "program": "dft", "energy_above_hull_meV_per_atom": 57, "magnetic_order": "none"}, "notes_on_the_results": {"notes": ["The conductivity isn't settled, since at 600 K the calculated widths of its phonons are on average 10.5% of their frequencies, and we trust this perturbation theory only up to 8%. The fitted force constants give no imaginary phonon.", "The solution itself came to 2.21 W/(m K), as a mean over directions. That and the figures below may be far off, and count as no values. In our tests, crystals that were too anharmonic mostly came out at 0.4 to 0.9 times their measured conductivities, but CuI at 4 times. The force constants were fitted to the forces in 118 randomly displaced supercells, with Born charges found by perturbation theory with r²SCAN.", "By direction, the solution came to 2.43 W/(m K) along a, 1.56 along b and 2.61 along c, and its principal values are 1.56, 2.37 and 2.69. The lowest lies along b.", "The heat capacity is 3.70 MJ/(m³ K). In displacements as large as classical thermal motion's, the cubic forces are 20% of the harmonic ones. The strongest bonds set that figure, which says little of a loosely held atom. Over all the modes, most of which carry little heat, the phonons' widths are on average 10.5% of their frequencies. Four-phonon collisions make 23% of the scattering of those that carry the heat.", "Half of the heat is carried by phonons below 161 cm⁻¹, and nine tenths below 678, in a spectrum that reaches 921. Half is carried by free paths of over 0.75 nm, in modes that hold 5.3% of the heat capacity. Half is carried by phonons that are faster than 3.4 km/s, and half by those that live longer than 0.24 ps. These medians follow whichever modes still carry the heat, so more scattering can raise them.", "By frequency, in steps of 100 cm⁻¹ from zero, the shares of the heat are 33, 24, 11, 9, 5, 4, 6 and 5%, with 3% above 800. By branch, counted from the lowest at each wavevector, the first 6 carry 10, 20, 13, 4, 3 and 3%, and the other 30 together 46%.", "These are the 8 modes with the largest shares of the heat on this mesh of 729 wavevectors, each with its number of equivalent wavevectors, its frequency, speed and lifetime, and their joint share: branch 3 at q = (1/9, 0, 0), ×2, 72 cm⁻¹, 9.0 km/s, 3.9 ps, 5.0%; branch 2 at q = (1/9, 1/9, 1/9), ×4, 64 cm⁻¹, 4.8 km/s, 3.2 ps, 1.6%; branch 2 at q = (1/9, 1/9, 0), ×4, 48 cm⁻¹, 4.6 km/s, 2.7 ps, 1.5%; branch 2 at q = (1/9, 0, 1/9), ×2, 56 cm⁻¹, 4.9 km/s, 4.6 ps, 1.4%; branch 3 at q = (1/9, 1/9, 0), ×4, 75 cm⁻¹, 7.8 km/s, 0.88 ps, 1.4%; branch 2 at q = (0, 1/9, 1/9), ×4, 44 cm⁻¹, 4.5 km/s, 2.1 ps, 1.1%; branch 2 at q = (0, 1/9, 0), ×2, 28 cm⁻¹, 3.9 km/s, 4.6 ps, 0.9%; branch 2 at q = (0, 0, 1/9), ×2, 33 cm⁻¹, 4.4 km/s, 3.1 ps, 0.9%. The modes nearest Γ also stand for the longer waves that the mesh misses, so their shares, and those of the lowest frequencies, depend on the mesh. The four-phonon rates are sampled at random, so the lifetime and share of a mode that is scattered mostly that way can be far off.", "It would be 19% higher without four-phonon scattering, the same with one isotope of each element, and 1% lower by relaxation times, which treat every collision as resisting the flow. Tunnelling between modes gives 47% of it, or 1.0 W/(m K), which is left out of the shares of the heat above. Our own correction for the longest sound waves, which phono3py's mesh samples poorly, gives 4% of the conductivity. In grains of 100 nm, whose walls scatter every phonon, it is 2.16 W/(m K), or 98% as much. That includes 1.0 W/(m K) of tunnelling, which was calculated again with the walls' scattering added to the modes' widths. Of the heat in those grains, tunnelling aside, half is carried below 171 cm⁻¹ and nine tenths below 683, and the lowest three branches carry 42%. With tunnelling, the conductivity within such a grain is 2.34 W/(m K) along a, 1.54 along b and 2.57 along c. Tunnelling isn't calculated again for the mean values without four-phonon scattering and with one isotope of each element, but is held at 1.0 W/(m K).", "By the fitted force constants, the lowest optical mode at Γ is 64 cm⁻¹, with 74% of its kinetic energy on O (56% on O2 and 18% on O1) and 25% on Sc; and the lowest mode of the waves that double the cell, at q = (0, 1/2, 0), is 42 cm⁻¹, with 43% of its kinetic energy on V, 36% on Sc and 22% on O (19% on O1). A mode can be low because its atoms are heavy, so these shares needn't show which atom is held most loosely.", "At 600 K its phonons are strongly damped. Heat then also shifts their frequencies, which is left out, and can change the value by a third or more.", "A separate calculation of its harmonic spectrum, by frozen waves, found no imaginary mode at its own wavevectors.", "The remaining notes are on the crystal's structure and ground state.", "The crystal lies 57 meV per atom above another structure of this formula, a measured one (COD 4501809) in space group I4_1/amd."]}, "run_times": {"this_property": ["Drawing of randomly displaced supercells: 2 s on 4 vCPUs (AMD EPYC).", "r²SCAN single point, 54 runs: from 6 s (48 atoms, 12 k-points) to 16 s (60 atoms, 16 k-points) on 16 vCPUs (AMD EPYC), summing to 8.5 min.", "r²SCAN single point, 68 runs: from 10 s (36 atoms, 9 k-points) to 21 s (48 atoms, 2×2×2 k-mesh) on 4 vCPUs (AMD EPYC), summing to 17 min.", "r²SCAN DFPT permittivity and Born charges with their ground state (12 atoms, 126 k-points, further k-points of its own for the field's response): 13 s on 16 vCPUs (AMD EPYC).", "phono3py and FourPhonon, phonon Boltzmann transport with three-phonon scattering and randomly sampled four-phonon processes, after a fit of force constants to given forces (12 atoms, 729 three-phonon q-points): 19 min on 16 vCPUs (AMD EPYC).", "Together these used 8.5 vCPU-hours."]}}